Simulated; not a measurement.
{"formula": "EuMn2O3", "space_group": "P-3m1", "property": "orbital make-up of the electronic states", "method": {"name": "r²SCAN+U (U = 1.7 eV on Mn), with Löwdin's projections of the states", "program": "our DFT code", "known_error": "In our tests on eleven compounds of Cr to Ni, VASP's U, which acts on other orbitals than our DFT code's, gave the d states 1 to 9 points more of the valence edge, in one made the lowest empty state another band's, and moved the d states' centre up by up to 0.4 eV and the anion's p down by up to 0.6 in the five where those were compared, while another choice of orbitals often changes a share by 10 to 60% of itself."}, "notes": ["Our DFT code projects the states on free atoms' orbitals, made orthogonal by Löwdin's method, and our own script averages over energy, so counts and shares are approximate.", "A shell's centre is the mean energy of the middle 80% of its filled states, over all its element's atoms, and its marks are the means around their 10% and 90% points. Its count includes its share of the bonds, so a formally empty shell has one too.", "What a shell has below the lowest energy that is counted, as in the 2s bands of N, O and F, is left out, so its count can be short.", "Energies are from the Fermi level, and states are counted down to −12 eV. A shell may have gaps between its marks, so its centre is a mean and needn't be a level. Weight in a distant band can pull a mark far out, and the centre too.", "The U lowers the filled states of the shell that it acts on and raises the empty ones, so these figures depend on its size.", "Densities of states are of both spins, and are converged to about 5%, except beside narrow peaks and in dips. Those at the Fermi level are averaged over about 0.1 eV, so beside a steep edge they take in its tail.", "The rest of the states lies in shells that aren't named, such as most elements' outer s, or in no orbital, as between the atoms. Most metals' empty p shells aren't projected on, so their neighbours' counts and shares take in part of that weight.", "The d shell of Eu is wide enough to take in part of the neighbours' states, so its weight in the filled states and at the Fermi level can be too high.", "These states are calculated without spin–orbit coupling, which would split Eu 4f.", "The remaining notes are on the crystal's structure and ground state.", "r²SCAN can make the volume of a compound of divalent Eu 5% too small.", "r²SCAN+U can choose the wrong magnetic order, or give one to a crystal that really has none."], "caution": "Some of these results are doubtful; see the notes after them.", "values": {"filled_shells": {"Eu 5d": {"electrons_per_atom": 1.2, "centre_eV": -4.77, "lower_mark_eV": -6.8, "upper_mark_eV": -0.5}, "Eu 4f": {"electrons_per_atom": 6.8, "centre_eV": -0.42, "lower_mark_eV": -0.6, "upper_mark_eV": -0.1}, "Mn 3d": {"electrons_per_atom": 5.2, "centre_eV": -4.35, "lower_mark_eV": -6.5, "upper_mark_eV": -2.2}, "O 2p": {"electrons_per_atom": 5.1, "centre_eV": -5.1, "lower_mark_eV": -6.8, "upper_mark_eV": -2.7}}, "states_at_the_fermi_level_per_eV_per_atom": 0.22, "mean_states_per_eV_per_atom_in_ranges_from_the_fermi_level": {"−1.5 to 0 eV": 0.78, "−0.3 to 0 eV": 0.93, "0 to 0.3 eV": 0.07, "0 to 1.5 eV": 0.11}, "shares_at_the_fermi_level_percent": {"Eu 4f": 92, "O 2p": 3, "Eu 5d": 3, "Mn 3d": 1, "the rest": 1}, "states_at_the_fermi_level_per_eV_per_atom_of_its_element": {"Eu 5d": 0.036, "Eu 4f": 1.2, "Mn 3d": 0.009, "O 2p": 0.014}}, "structure": {"cell": {"a": 3.3, "c": 7.956}, "sites": [["Eu", "1a", 0, 0, 0], ["Mn", "2d", "1/3", "2/3", 0.3469], ["O", "1b", 0, 0, 0.5], ["O", "2d", "1/3", "2/3", 0.807]], "relaxed_in": "r²SCAN+U (U = 1.7 eV on Mn)", "starting_structure": "a calculated one from the Open Quantum Materials Database"}, "ground_state": {"method": "r²SCAN+U", "program": "our DFT code", "energy_above_hull_meV_per_atom": 100, "magnetic_order": "antiferromagnetic"}, "notes_on_the_results": {"notes": ["Averaged over about 0.1 eV, the curve that gives the ranges' means has 0.453 at its own Fermi level, so the figures at the Fermi level depend much on how the states are smeared and sampled.", "Within 1.5 eV of the Fermi level the density of states, per eV and atom and averaged over about 0.1 eV, is highest (3.15) at −0.45 eV. It stays above half of that from −0.58 to −0.28 eV. Unaveraged, it is under 0.002, as in a gap or a very light band, from about −1.95 to −0.75 eV.", "The remaining notes are on the crystal's structure and ground state.", "Another structure of this formula, one built by analogy in space group Immm, lies 33 meV per atom below the crystal.", "The lowest calculated mixture of competing phases rests on the fitted energy of Mn, with which that metal's compounds are usually off by 0.1 eV for each of its atoms, and seldom by over 0.3. Alloys and other metal-rich compounds of Mn are left out in r²SCAN+U, and one of them might lower the mixture.", "The electrons with a U may settle in several states, and this is the lowest that a search found in this cell.", "r²SCAN puts europium's filled 4f states too high, which often closes a gap. In that functional the crystal's electrons nearly fill whole bands, so the real one may well be a semiconductor."]}, "run_times": {"this_property": ["Our DFT code, r²SCAN+U single point with density of states (12 atoms, 432 k-points, 2,645-point k-mesh for the density of states, spin-polarised): 61 s on 16 vCPUs (Intel Xeon)."]}}